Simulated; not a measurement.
{"formula": "CuTiTaS4", "space_group": "Imma", "property": "electric field gradients and quadrupole couplings", "method": {"name": "r²SCAN", "program": "dft", "known_error": "In our tests on 74 crystals, none a known magnet or with a U, 83 quadrupole couplings lay typically 10% from the measured ones, but small ones can be far off, and in four salts with nearly degenerate d orbitals Fe's Mössbauer splittings were mostly 1.6 to 3 times too large."}, "notes": ["Spin–orbit coupling is left out, which can move the gradients at and beside Ta. In our tests it moved some heavy elements' by next to nothing, and Bi's in Bi₂Se₃ by over half.", "The gradients are those of the magnetic state, whose order, uneven filling of the orbitals or slight distortion can give a site a gradient or an asymmetry that the structure's symmetry forbids.", "The remaining notes are on the crystal's structure and ground state.", "Without a U, r²SCAN can turn an insulating sulfide or selenide with moments into a metal, as r²SCAN did GaV₄S₈ in our tests, though most such metals had no gap in HSE06 either."], "caution": "Some of these results are doubtful; see the notes after them.", "values": {"sites": null}, "structure": {"cell": {"a": 6.983, "b": 7.191, "c": 10.013}, "sites": [["Cu", "4e", 0, 0.25, 0.6266], ["Ti", "4a", 0, 0, 0], ["Ta", "4c", 0.25, 0.25, 0.25], ["S", "8h", 0, 0.0057, 0.2471], ["S", "8i", 0.2414, 0.25, 0.0036]], "relaxed_in": "r²SCAN", "starting_structure": "a calculated one from the Alexandria database"}, "ground_state": {"method": "r²SCAN", "program": "dft", "energy_above_hull_meV_per_atom": 48, "magnetic_order": "antiferromagnetic"}, "notes_on_the_results": {"notes": ["The gradients are for atoms at rest. Vzz is the tensor's principal value of largest size, in 10²¹ V/m², and η its asymmetry. C_Q is the size of eQVzz/h, for ⁶³Cu, which has spin 3/2 and Q = −220 mb (Stone, IAEA, INDC(NDS)-0833, 2021). A site's number counts its element's sites in the structure's order. None is given as a value, since a gradient at Cu didn't settle.", "The gradient at Cu didn't settle, since its Vzz of about −0.18 changes by 0.06 on a coarser mesh of k-points.", "Vzz at other sites: Ti −2.36, Ta +10.9, S1 +1.63, S2 +1.84.", "At another element's site that isn't called unsure, a coarser mesh of k-points may change the gradient by up to a quarter, or by 0.04 × 10²¹ V/m² where it is small.", "The remaining notes are on the crystal's structure and ground state.", "DFT often gives a metal weak moments that the real one lacks, so this one's may not be real."]}, "run_times": {"this_property": ["r²SCAN single point with electric field gradients, 2 runs (28 atoms, spin-polarised): 79 s (96 k-points) and 1.9 min (200 k-points) on 16 vCPUs (AMD EPYC)."]}}